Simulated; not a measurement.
{"formula": "CrSi2", "space_group": "P6_222", "property": "a structure, formation energy and energy above competing phases from up to four learned potentials", "method": {"name": "a look by learned potentials, starting from the crystal as relaxed in r²SCAN", "program": "UPET 0.3.1; MACE 0.3.16; ASE 3.30", "run_in": "the learned potential PET-OMATPES", "as_run": ["Learned potentials relaxed the crystal again, with its symmetry kept, so the structure and all values here come from their relaxations and not from DFT's. They give no moments and no gap. This is PET-OMATPES's structure."], "in_general": "Up to four learned potentials, and not DFT, relax the crystal, its elements and its likeliest competing phases: PET-MAD 1.6 and PET-OMATPES, which learned r²SCAN, and PET-OMat and MACE-MPA-0, which learned PBE. The first that suits it gives the values. None has dispersion or tells magnetic orders apart. For nine in ten dense, nonmagnetic crystals, volume was within 1% of r²SCAN's, and energy above competing phases within 25 meV per atom. ASE relaxes each structure, and our own scripts compare their energies. A gas is taken as a solid, with a fixed correction to r²SCAN's gas in the potentials that learned that functional.", "caveats": ["In our tests against r²SCAN, PET-OMATPES's formation energies were typically 0.2 eV too low for each Cr (with a scatter of 0.15)."]}, "notes": ["potential | learned from | space group | volume (Å³ per atom) | formation energy (eV per atom) | height above the lowest mixture (meV per atom) | height above the formula's lowest other listed structure (meV per atom)", "In our tests against r²SCAN, PET-OMATPES's formation energies were typically 0.2 eV too low for each Cr (with a scatter of 0.15).", "Fixed settings of the potentials' relaxations of a crystal and its competing phases, unless a run says otherwise: BFGS moves the atoms and the cell together, in steps of up to 0.15 Å, until the forces are under 0.003 eV/Å or ten energies in a row lie within 0.04 meV per atom. It stops after 300 steps, or fewer in a cell of over 20 atoms, and has then settled only if its energy moved by under 2 meV per atom in the last fifth of those steps."], "values": {"volume_in_a_learned_potential_at_its_own_relaxed_structure_in_Å³_per_atom": 11.59, "formation_energy_in_a_learned_potential_at_its_own_relaxed_structures_in_eV_per_atom": -0.311, "energy_above_competing_phases_in_a_learned_potential_at_its_own_relaxed_structures_in_meV_per_atom": 25}, "structure": {"cell": {"a": 4.365, "c": 6.314}, "sites": [["Cr", "3c", 0.5, 0, 0], ["Si", "6i", 0.1662, 0.3324, 0]], "relaxed_in": "r²SCAN", "starting_structure": "a measured one from the Crystallography Open Database"}, "notes_on_the_results": {"notes": ["Learned potentials relaxed the crystal again, with its symmetry kept, so the structure and all values here come from their relaxations and not from DFT's. They give no moments and no gap. This is PET-OMATPES's structure.", "Relaxed CrSi₂: space group P6_222, 9 atoms in the primitive cell, 11.59 Å³ per atom, 5.16 g/cm³", "{\"group\": \"P6_222\", \"cell\": {\"a\": 4.365, \"c\": 6.323}, \"sites\": [[\"Cr\", \"3c\", 0.5, 0, 0], [\"Si\", \"6i\", 0.1662, 0.3324, 0]]}", "Neighbours: Cr has 10 Si (4 at 2.46 and 6 at 2.52 Å) and 4 Cr at 3.03 Å. Si has 5 Si (2 at 2.45, 1 at 2.51 and 2 at 2.52 Å) and 5 Cr (2 at 2.46 and 3 at 2.52 Å).", "PET-OMATPES | r²SCAN | P6_222 | 11.59 | −0.311 | −84 | 25", "PET-OMat | PBE | P6_222 | 11.87 | −0.336 | −85 | 30", "MACE-MPA-0 | PBE | P6_222 | 11.90 | −0.316 | −73 | 5", "Each potential's energies are on its own scale. It relaxed the elements too, and the listed phases that were likeliest to compete: 3 compounds of other formulas and one other structure of this formula. In PET-OMATPES the energy above these competing phases is 25 meV per atom, which is the height above the lowest other listed structure.", "PET-MAD is left out, since it learned from calculations without spin. Given the above, the following numbers count as no result, and can be far off. PET-MAD gave a volume of 11.66 Å³ per atom, a formation energy of −0.323 eV per atom, a height of −97 meV per atom above the lowest mixture and a height of 32 meV per atom above the formula's lowest other listed structure.", "In PET-OMATPES, PET-OMat and PET-MAD, the lowest mixture is 78% Cr₃Si₄ (from Alexandria, space group I4/mmm) and 22% elemental Si (space group Fd-3m), by atoms. In MACE-MPA-0, it is 92% Cr₄Si₇ (structure by analogy, space group P-4c2) and 8% elemental Si (space group Fd-3m), by atoms. In each potential, the formula's lowest other listed structure is CrSi₂ (from the Materials Project, space group I4/mmm).", "Relaxing the crystal took 7 steps in PET-OMATPES (from PET-OMat's result), 7 steps in PET-OMat and 8 steps in MACE-MPA-0."]}, "run_times": {"this_calculation": ["The learned potentials MACE-MPA-0, PET-MAD, PET-OMat and PET-OMATPES, relaxation in each, 10 runs: from 19 s (9 atoms) to 37 s (22 atoms) on 4 vCPUs, summing to 4.2 min."]}}